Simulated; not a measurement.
{"step": "Al(N(CH3)2)3I* → Al(N(CH3)2)2I* + N(CH3)2*", "face": "γ-TiAl(110)", "about": "Part of a network of reactions for the thermal atomic layer deposition of TiAl on itself. The slab was cut from the crystal at rev-vdW-DF2's lattice (a = 2.808, c = 4.064 Å), and is 8.4 Å thick, with its lowest 57% of atoms held and Al outermost. Its indices are those of the usual four-atom cell, whose a is √2 times that one. In rev-vdW-DF2 it had the lowest surface energy, by only 1 to 3%, of 8 endings of 5 low-index faces that aren't polar, each in its smallest cell, at chemical potentials midway between those of the film's equilibria with its two neighbouring solids. In rev-vdW-DF2's tests of this slab with Cl, CO and an adatom, a finer k-mesh than the energies' moved an energy of adsorption by up to 0.02 eV (1.3%), a wider cell (where the site was the same) by 0.02 eV (1.4%), and more held layers by 0.09 eV (6.0%), where the percentages are of those energies' mean size. The film is taken to be this form of the crystal, though it may grow in another, or be amorphous. The clean slab has no moment in rev-vdW-DF2, but r²SCAN+rVV10 has a magnetic state that is 5 meV an atom lower, which isn't used.", "method": "Plane-wave PAW DFT in our DFT code. rev-vdW-DF2 made the structures and vibrations, from starts that learned potentials proposed, and r²SCAN+rVV10, optB88-vdW and RPBE are single points on those structures. optB88-vdW is close kin to rev-vdW-DF2, so their agreement shows little, and RPBE has no dispersion, so it binds large fragments too weakly. A star marks what is adsorbed. Each fragment is alone in its cell on a clean face, where a film that grows is crowded and rough. Energies are electronic, with no zero-point energy unless they say so. The slab is Al64Ti48, with its lowest 64 atoms held, in a cell of 1.83 nm² by 27.5 Å, with a dipole correction. Its k-mesh is 2×2 shifted for structures and 2×2 shifted for energies, which are extrapolated from a Gaussian smearing of 0.2 eV. Each energy had a search for lower electronic states. rev-vdW-DF2's also tested for a magnet, and the other methods have spin only where it found one. Wavenumbers are with the slab held still, so by the reduced mass the stretch of a bond to one of its atoms is too low, by up to about half where that atom is much the lighter. Reactants and products are each at their lowest found, and apart, from runs that aren't among those timed here. Atoms count as bonded within 1.22 times the sum of their covalent radii plus 0.1 Å, and hollows of different stacking aren't told apart.", "search": "The learned potential PET-MAD began 18 scans and 40 guesses with the bonds half made, and refined the lowest, which it also tried at 24 other places. Another learned potential climbed from 32 copies of the lowest tops. DFT tried 1 of the lowest paths, and a lower one may exist. Moves between sites and conformers are taken to be faster than the step. One calculator jumped between all these structures, which is the likely cause of any warning on its trajectory's energy.", "known_errors": ["Against 15 barriers of small molecules on Ru, Rh, Ir and NiAl, derived from measurements (three are those of functionals that match molecular beams, one of them RPBE), the mean absolute error was 0.41 eV (46% of the mean size) in rev-vdW-DF2, 0.50 (55%) in r²SCAN+rVV10, 0.35 (39%) in optB88-vdW and 0.16 (18%) in RPBE. On average rev-vdW-DF2 put the 7 from the gas 0.56 eV (77%) too low, the 5 splittings on the surface 0.29 eV (31%) too low and the 3 recombinations 0.28 eV (22%) too high. In rev-vdW-DF2, 29 differences between them of over 0.2 eV (0.87 on average) were 58% off, and 86% had the right sign. So rev-vdW-DF2 missed our pass mark (0.2 eV and 25%, with differences under 50% off and 85% right in sign). RPBE met it. Trends between faces are barely tested. No measured case had a halogen, a precursor or a large ligand, or was on Mo or a silicide.", "In all 26 whole reactions that were checked against tabulated enthalpies (of metal halides, carbonyls and RuO₄), all four methods put the way from the gaseous precursor to the film too far uphill, by a mean 1.6 to 1.9 eV a molecule (47% to 57% of the mean size). Their spread doesn't show this error, and how it's shared among the steps is unknown.", "A random 162 steps were searched again on PET-MAD alone, about three times as hard and from another seed. In rev-vdW-DF2 its top was over 0.1 eV lower (about 14% of a typical barrier) in 24, and that much higher in 11. Only 10 of the lower ones were converged saddles that lead to the products, and those were at most 0.5 eV lower.", "As a test of the program alone, VASP made r²SCAN+rVV10 single points on the same structures for 1099 steps of smaller fragments without spin. Its barriers differed from our DFT code's by a mean 0.004 eV (0.6% of their mean size), and by at most 0.03."], "outcome": "The top is a saddle that was converged on DFT's forces, with a negative curvature along its mode. DFT relaxations from its two sides gave the structures before and after it. Those could stop at 0.05 eV/Å, so either may be a shelf and no true minimum.", "top_above_the_reactants_eV": {"rev-vdW-DF2": 0.56, "r²SCAN+rVV10": 0.61, "optB88-vdW": 0.61, "RPBE": 0.57, "range": "0.05 eV, 9% of their mean size (0.05 eV without RPBE)"}, "reaction_energy_eV": {"rev-vdW-DF2": -0.67, "r²SCAN+rVV10": -0.66, "optB88-vdW": -0.57, "RPBE": -0.74, "range": "0.17 eV, 26% of their mean size (0.10 eV without RPBE)", "signs": "agree"}, "rates": {"about": "By transition-state theory, at kT/h over the highest in free energy of the top and the two sides, with no tunnelling, diffusion or count of equivalent paths. Where two fragments meet, a constant is per site, and is to be multiplied by both coverages. The adsorbate's atoms vibrate harmonically on a rigid slab, with imaginary modes and those under 50 cm⁻¹ raised to that, which understates the entropy of what is loosely bound.", "°C": [200, 300, 400], "forward": {"rev-vdW-DF2_zero_point_change_to_the_top_eV": -0.07, "rev-vdW-DF2_prefactor_over_the_top_at_300_°C_per_s": "8.0e+12", "log10_rate_constant_per_s": {"rev-vdW-DF2": [7.6, 8.5, 9.2], "r²SCAN+rVV10": [7.0, 8.1, 8.8], "optB88-vdW": [7.1, 8.1, 8.9], "RPBE": [7.5, 8.5, 9.2], "range": [0.6, 0.4, 0.4], "range_without_RPBE": [0.6, 0.4, 0.4]}}, "backward": {"rev-vdW-DF2_zero_point_change_to_the_top_eV": -0.02, "rev-vdW-DF2_prefactor_over_the_top_at_300_°C_per_s": "3.2e+12", "log10_rate_constant_per_s": {"rev-vdW-DF2": [-0.3, 1.9, 3.5], "r²SCAN+rVV10": [-0.9, 1.5, 3.1], "optB88-vdW": [0.3, 2.4, 3.9], "RPBE": [-1.1, 1.3, 2.9], "range": [1.4, 1.1, 1.0], "range_without_RPBE": [1.2, 0.9, 0.8]}}}, "in_rev-vdW-DF2": {"apart": {"Al(N(CH3)2)3I*": "Al to 1 Al; N to 1 Al (×3)", "Al(N(CH3)2)2I*": "Al to 4 Al and 1 Ti; N to 1 Al (×2)", "N(CH3)2*": "N to 2 Al"}, "along_the_path": {"before": {"eV_against_the_top_on_the_structures_mesh": -0.57, "parting_Al1–N15_Å": 2.01, "bonded": "Al to 1 Al; N to 1 Al (×3)"}, "top": {"eV_against_the_top_on_the_structures_mesh": 0.0, "parting_Al1–N15_Å": 2.9, "bonded": "Al to 2 Al; N to 1 Al (×3)"}, "after": {"eV_against_the_top_on_the_structures_mesh": -0.18, "parting_Al1–N15_Å": 3.91, "bonded": "Al to 2 Al and 1 Ti; N to 1 Al (×3)"}}, "at_the_top": {"bonds_to_the_slab_Å": {"Al1–Al(s)": [2.86, 2.95], "N6–Al(s)": [2.0], "N15–Al(s)": [1.89], "N24–Al(s)": [2.01]}, "own_bonds_Å": {"Al1–N6": 2.01, "C2–N6": 1.48, "N6–C7": 1.49, "C11–N15": 1.46, "N15–C16": 1.46, "Al1–N24": 1.97, "C20–N24": 1.48, "N24–C25": 1.48, "Al1–I29": 2.64}, "bader_charge_e": -1.61, "bader_charges_e": {"Al1": 1.73, "C2": 0.27, "N6": -1.51, "C7": 0.28, "C11": 0.32, "N15": -1.36, "C16": 0.32, "C20": 0.27, "N24": -1.53, "C25": 0.29, "I29": -0.69}, "work_function_eV": {"clean": 4.27, "with_it": 4.33}, "largest_move_of_a_slab_atom_Å": 0.34, "wavenumbers_cm-1": "65i 39 50 67 82 90 99 134 158 161 163 192 198 210 214 229 239 246 249 258 267 291 292 310 314 348 368 380 458 480 503 512 526 875 887 911 1005 1016 1023 1059 1065 1071 1081 1094 1097 1114 1128 1133 1194 1201 1203 1373 1374 1378 1388 1400 1401 1406 1407 1407 1422 1424 1424 1428 1434 1443 1444 1454 1464 2828 2850 2851 2853 2891 2906 2910 2917 2943 2949 2957 2960 2965 2969 2989 3018 3032 3052", "structure_Å": "Al1 0.00 0.00 2.18; C2 -2.40 1.47 2.58; H3 -1.81 2.23 2.04; H4 -3.47 1.66 2.35; H5 -2.25 1.60 3.66; N6 -2.01 0.11 2.16; C7 -2.84 -0.82 2.96; H8 -3.89 -0.50 2.91; H9 -2.52 -0.83 4.02; H10 -2.80 -1.84 2.55; C11 2.17 2.75 2.74; H12 1.23 3.14 2.30; H13 2.02 2.70 3.83; H14 2.96 3.51 2.52; N15 2.51 1.44 2.19; C16 3.63 0.92 2.97; H17 4.49 1.62 2.97; H18 3.33 0.74 4.02; H19 3.99 -0.04 2.56; C20 1.88 -2.06 2.63; H21 2.55 -1.41 2.04; H22 2.22 -3.11 2.50; H23 1.98 -1.80 3.70; N24 0.48 -1.91 2.18; C25 -0.32 -2.89 2.95; H26 0.17 -3.88 2.90; H27 -0.42 -2.59 4.00; H28 -1.32 -3.01 2.50; I29 0.25 0.50 4.76; Al(s) -2.17 -0.27 0.20; Al(s) 0.23 -2.05 0.20; Al(s) 2.46 1.20 0.32"}}, "notes": ["Whatever has over nine atoms other than H is in a wider cell than the rest. Each energy is taken against its own cell's clean slab."], "run_times": ["a search for a fragment's poses with the learned potential PET-MAD (141 atoms): 1,510 s on 16 vCPUs (AMD EPYC).", "a search for a step's saddles with the learned potential PET-MAD (141 atoms): 2,268 s on 16 vCPUs (AMD EPYC).", "rev-vdW-DF2 search for a saddle and its ends in our DFT code, with the learned potential PET-MAD choosing the steps (141 atoms): 1,224 s on 16 vCPUs (AMD EPYC).", "rev-vdW-DF2 relaxation of a slab in our DFT code (112 atoms): 58 s on 16 vCPUs (AMD EPYC).", "rev-vdW-DF2 single point on a slab in our DFT code, with a search for lower electronic states, 3 runs (112 to 141 atoms): 32 to 677 s each on 16 vCPUs (AMD EPYC).", "r²SCAN+rVV10 single point on a slab in our DFT code, with a search for lower electronic states, 2 runs (112 to 141 atoms): 96 to 218 s each on 16 vCPUs (AMD EPYC).", "optB88-vdW single point on a slab in our DFT code, with a search for lower electronic states, 2 runs (112 to 141 atoms): 53 to 69 s each on 16 vCPUs (AMD EPYC).", "RPBE single point on a slab in our DFT code, with a search for lower electronic states, 2 runs (112 to 141 atoms): 35 to 45 s each on 16 vCPUs (AMD EPYC).", "searches for saddles and their ends with a learned potential, and not DFT (141 atoms): 26 s on one shared H100.", "rev-vdW-DF2 force constants of an adsorbate by finite differences in our DFT code, 5 runs (141 atoms): 866 to 3,449 s each on 16 vCPUs (AMD EPYC, Intel Xeon)."]}